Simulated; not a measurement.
{"formula": "BaAuS6", "space_group": "P-1", "property": "lattice thermal conductivity", "of": {"temperature_K": 300}, "method": {"name": "the phonons' Boltzmann equation by relaxation times, with three-phonon and isotope scattering but none by electrons or spins, and wave-like tunnelling between branches, on forces from r²SCAN+rVV10", "program": "The DFT code and phono3py 4.13, with our own scripts for the force constants", "known_error": "In our tests near 300 K, some in PBEsol, crystals that were too anharmonic for this method or had imaginary modes came out at 0.3 to 4 times the measured value."}, "notes": ["The crystal is taken as perfectly ordered, and any mixing of its elements on one kind of site, as in a solid solution, would usually lower the conductivity, and greatly if their masses differ widely.", "An element's sites are numbered in the order in which the structure lists them.", "The supercells' electrons are smeared by 0.2 eV, which weakens any anomaly that comes from the Fermi surface.", "Wavevectors q are in the reciprocal axes of the conventional cell.", "The values leave out spin–orbit coupling.", "The remaining notes are on the crystal's structure and ground state.", "r²SCAN+rVV10 can choose the wrong magnetic order, or give one to a crystal that really has none."], "caution": "Some of these results are doubtful; see the notes after them.", "values": {"conductivity_W_per_m_K": null}, "structure": {"cell": {"a": 5.642, "b": 6.022, "c": 6.286, "alpha": 108.86, "beta": 104.1, "gamma": 92.04}, "sites": [["Ba", "1a", 0, 0, 0], ["Au", "1e", 0.5, 0.5, 0], ["S", "2i", 0.1504, 0.561, 0.1517], ["S", "2i", 0.2813, 0.1584, 0.6624], ["S", "2i", 0.4134, 0.8661, 0.7003]], "relaxed_in": "r²SCAN+rVV10", "starting_structure": "a calculated one from the Alexandria database"}, "ground_state": {"method": "r²SCAN+rVV10", "program": "dft", "energy_above_hull_meV_per_atom": 97, "magnetic_order": "antiferromagnetic"}, "notes_on_the_results": {"notes": ["The conductivity isn't settled, since the fitted force constants give imaginary phonons, among them one of 39i cm⁻¹ at q = (0, 0, 1/2) (in the Brillouin zone of P-1), with 44% of its kinetic energy on S (16% on S3 and 16% on S2), 32% on Au and 24% on Ba, so the crystal may be unstable at 0 K in this method, though the error from the fit or the k-points can be as large in a soft mode.", "With the imaginary modes simply left out, phono3py gives 0.63 W/(m K) at 300 K, as a mean over directions, with principal values from 0.40 to 0.76. That is by relaxation times and tunnelling, and without four-phonon scattering. It may be far off, and counts as no value. In our test in DFT, five real crystals with modes of up to 110i cm⁻¹ came out at 0.3 to 1.9 times their measured conductivities.", "The forces are those of the antiferromagnetic state that was calculated, at 0 K. Heat that the spins carry is left out, and so is their scattering of phonons. That scattering would lower the lattice's part, above all where the spins are disordered. In r²SCAN+rVV10 the crystal has no gap, or one of under 0.1 eV. Heat that electrons carry, which is most of a good metal's, is left out, and so is their scattering of phonons. In our test, InAs, InSb and black phosphorus, whose calculated gaps are under 0.1 eV, came within 13% of their measured conductivities. Cu, TiC and θ-TaN came within 15% of the lattice's part in published calculations that have that scattering, but W was 4 times as high. Al was about 2 to 3.5 times as high as published even without it. TiN, HfN, TaC and NbC, which were checked for their high values, were 4 to 9 times as high as published lattice parts.", "A separate calculation of its harmonic spectrum, by frozen waves, found no imaginary mode at its own wavevectors.", "The remaining notes are on the crystal's structure and ground state.", "Only some starts reach its moments, and DFT often gives such a metal moments that the real one lacks, so this one's may not be real.", "In r²SCAN+rVV10, a gap as narrow as this crystal's is often half the real one, or less."]}, "run_times": {"this_property": ["Drawing of randomly displaced supercells: 2 s on 4 vCPUs (AMD EPYC).", "r²SCAN+rVV10 single point, 90 runs (spin-polarised): from 28 s (48 atoms, 16 k-points) to 12 min (80 atoms, 36 k-points) on 16 vCPUs, summing to 4.4 h.", "phono3py, harmonic phonons, after a fit of force constants to given forces (8 atoms, 1,331 q-points): 81 s on 16 vCPUs (AMD EPYC).", "phono3py, phonon Boltzmann transport by relaxation times with three-phonon scattering, after a fit of force constants to given forces (8 atoms, 1,331 q-points): 4.5 min on 16 vCPUs (AMD EPYC).", "Together these used 72 vCPU-hours."]}}